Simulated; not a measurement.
{"formula": "Y5Au4Zn", "space_group": "P4/mmm", "property": "orbital make-up of the electronic states", "method": {"name": "r²SCAN, with Löwdin's projections of the states", "program": "our DFT code", "known_error": "In our tests on 61 crystals, our DFT code and VASP agreed within 0.05 eV on a centre and 1 point on a share nine times in ten, but another choice of orbitals often changes a share by 10 to 60% of itself, and typically moves a centre by 0.1 eV, or by 0.3 for an early metal's d and 0.7 for a metal's p."}, "notes": ["Our DFT code projects the states on free atoms' orbitals, made orthogonal by Löwdin's method, and our own script averages over energy, so counts and shares are approximate.", "A shell's centre is the mean energy of the middle 80% of its filled states, over all its element's atoms, and its marks are the means around their 10% and 90% points. Its count includes its share of the bonds, so a formally empty shell has one too.", "In our tests against measurement (in arXiv:1505.05245 and arXiv:2007.11150), r²SCAN put the d states of Zn and Cd 1.6 to 3.2 eV too high.", "Energies are from the Fermi level, and states are counted down to −12 eV, or −17 for Y 4d and Zn 3d. A shell may have gaps between its marks, so its centre is a mean and needn't be a level. Weight in a distant band can pull a mark far out, and the centre too.", "Densities of states are of both spins, and are converged to about 5%, except beside narrow peaks and in dips. Those at the Fermi level are averaged over about 0.1 eV, so beside a steep edge they take in its tail.", "The rest of the states lies in shells that aren't named, such as most elements' outer s, or in no orbital, as between the atoms. Most metals' empty p shells aren't projected on, so their neighbours' counts and shares take in part of that weight.", "The d shell of Y is wide enough to take in part of the neighbours' states, so its weight in the filled states and at the Fermi level can be too high.", "These states are calculated without spin–orbit coupling, which would split Au 5d."], "structure": {"cell": {"a": 3.594, "c": 17.764}, "sites": [["Y", "1a", 0, 0, 0], ["Y", "2g", 0, 0, 0.2008], ["Y", "2g", 0, 0, 0.4011], ["Au", "2h", 0.5, 0.5, 0.1008], ["Au", "2h", 0.5, 0.5, 0.3036], ["Zn", "1d", 0.5, 0.5, 0.5]], "relaxed_in": "r²SCAN", "starting_structure": "a calculated one from the Alexandria database"}, "values": {"filled_shells": {"Y 4d": {"electrons_per_atom": 2.2, "centre_eV": -2.44, "lower_mark_eV": -5.6, "upper_mark_eV": -0.3}, "Au 5d": {"electrons_per_atom": 9.6, "centre_eV": -5.07, "lower_mark_eV": -5.7, "upper_mark_eV": -4.2}, "Zn 3d": {"electrons_per_atom": 9.9, "centre_eV": -7.25, "lower_mark_eV": -7.3, "upper_mark_eV": -7.1}}, "states_at_the_fermi_level_per_eV_per_atom": 0.54, "mean_states_per_eV_per_atom_in_ranges_from_the_fermi_level": {"−1.5 to 0 eV": 0.58, "−0.3 to 0 eV": 0.53, "0 to 0.3 eV": 0.63, "0 to 1.5 eV": 0.79}, "shares_at_the_fermi_level_percent": {"Y 4d": 62, "Au 5d": 6, "the rest": 32}, "states_at_the_fermi_level_per_eV_per_atom_of_its_element": {"Y 4d": 0.68, "Au 5d": 0.076, "Zn 3d": 0.012}}, "ground_state": {"method": "r²SCAN", "program": "our DFT code", "energy_above_hull_meV_per_atom": 30, "magnetic_order": "none"}, "notes_on_the_results": {"notes": ["Within 1.5 eV of the Fermi level the density of states, per eV and atom and averaged over about 0.1 eV, is highest (1.43) at +0.75 eV. It stays above half of that from +0.38 to +0.97 eV. Within 1.5 eV of the Fermi level it is lowest (0.29) at +1.10 eV."]}, "run_times": {"this_property": ["Our DFT code, r²SCAN single point with density of states (10 atoms, 300 k-points, 1,296-point k-mesh for the density of states): 20 s on 16 vCPUs (AMD EPYC)."]}}